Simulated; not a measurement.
{"formula": "Y3Co7Zn2", "space_group": "R-3m", "property": "relaxed structure and formation energy", "method": {"name": "r²SCAN", "program": "dft", "known_error": "On magnetic metals in our tests, it missed measured formation enthalpies by 0.08 eV per atom and volumes by 2% on average. Its competing phases and elements may have used any of our builds. Put on one zero, their energies agreed within 0.13 meV per atom in nine of ten, but about one magnetic run in fifty ended in another state."}, "notes": ["A learned potential took the relaxation's first steps, and DFT finished it. No distortion of lower symmetry was looked for, except any that an order of spins or orbitals brings, so the crystal may be unstable against one.", "The hull is built from a list of measured and predicted phases of these elements, in the same method. Most of those were relaxed by a learned potential and then loosely by DFT, which in a few left the potential's cell as it was.", "In our tests the cohesive energies of 22 transition metals missed by 0.4 eV per atom on average, and a compound carries its elements' errors in proportion.", "The states at the Fermi level are averaged over about 0.1 eV.", "A label such as Y1 counts that element's sites, in the structure's order.", "The formation energy is relative to hcp Y (ferromagnetic in r²SCAN, unlike the real metal; the moments lower that metal by about 40 meV per Y atom), ferromagnetic fcc Co (lower in r²SCAN than its usual form) and hcp Zn.", "Our list of phases has no other structure of this formula, so none was compared.", "r²SCAN puts the magnetic metals Cr, Fe and Co too low in energy beside many of their compounds, so one that has been made can seem unstable, most of all where that element is among its competing phases. In our tests, the formation energies of CoSb, Co₂P, Zr₂Co, HfCo₂, FeGe, FeSi and Cr₃Si lay about 0.1 to 0.2 eV per atom above measured ones, but those of Pt's alloys with Cr or Fe (CrPt₃, FePt, FePt₃ and Fe₃Pt) lay about as far below.", "r²SCAN can give a metal moments that are too large, or that the real one lacks, and can choose the wrong order."], "structure": {"cell": {"a": 5.015, "c": 25.058}, "sites": [["Y", "3a", 0, 0, 0], ["Y", "6c", 0, 0, 0.14], ["Co", "3b", 0, 0, 0.5], ["Co", "18h", 0.168, 0.832, 0.2508], ["Zn", "6c", 0, 0, 0.3326]], "relaxed_in": "r²SCAN", "before_relaxation": {"source": "a calculated one from the Alexandria database", "space_group": "R-3m", "cell": {"a": 5.066, "c": 24.435}, "sites": [["Y", "3a", 0, 0, 0], ["Y", "6c", 0, 0, 0.1398], ["Co", "3b", 0, 0, 0.5], ["Co", "18h", 0.1666, 0.8334, 0.2495], ["Zn", "6c", 0, 0, 0.3334]]}}, "values": {"formation_energy_eV_per_atom": -0.151, "energy_above_hull_meV_per_atom": 51, "cohesive_energy_eV_per_atom": 4.18, "band_gap_eV": 0.0, "states_at_fermi_level_per_eV_per_atom": 0.49, "unenhanced_sommerfeld_coefficient_mJ_per_K2_per_mol_of_atoms": 1.14, "density_g_per_cm3": 7.39, "volume_Å3_per_atom": 15.16, "magnetic_order": "ferromagnetic", "kind_of_order_is_decided_in_this_method": true, "net_moment_μB_per_formula_unit": 8.89, "dimensions_of_bonding": 3, "is_polar": false, "nearest_neighbours_Å": {"Co–Co": 2.49, "Co–Zn": 2.52, "Y–Co": 2.89, "Y–Zn": 2.9}, "neighbours": {"Y1": "6 Zn at 2.90 Å, 12 Co at 3.25 Å and 2 Y at 3.51 Å", "Y2": "12 Co (6 at 2.89, 3 at 2.97 and 3 at 3.14 Å) and 4 Y (3 at 3.19 and 1 at 3.51 Å)", "Co1": "6 Co at 2.55 Å and 6 Y at 2.97 Å [icosahedron]", "Co2": "5 Co (2 at 2.49, 2 at 2.53 and 1 at 2.55 Å), 2 Zn at 2.52 and 2.53 Å and 5 Y (2 at 2.89, 1 at 3.14 and 2 at 3.25 Å) [icosahedron]", "Zn": "6 Co (3 at 2.52 and 3 at 2.53 Å), 3 Y at 2.90 Å and 3 Zn at 2.90 Å"}, "lowest_mixture_of_other_formulas": [{"formula": "Y3Co8", "space_group": "Im-3m", "share_of_atoms": 0.55, "formation_energy_eV_per_atom": -0.14, "structure_is_by_analogy": true}, {"formula": "YZn2", "space_group": "Imma", "share_of_atoms": 0.25, "formation_energy_eV_per_atom": -0.453, "structure_is_by_analogy": true}, {"formula": "YCo11", "space_group": "I4_1/amd", "share_of_atoms": 0.2, "formation_energy_eV_per_atom": -0.06, "structure_is_from": "our own calculations"}], "energy_above_that_mixture_meV_per_atom": 51}, "notes_on_the_results": {"notes": ["The relaxed crystal is itself among the listed phases, one from Alexandria."]}, "run_times": {"relaxation_and_ground_state": ["The learned potential PET-OMat, first guess at the structure, which DFT may not use (12 atoms): 8 s on 4 vCPUs (AMD EPYC).", "r²SCAN single point, 6 runs (12 atoms): from 10 s (196 k-points, light settings) to 39 s (196 k-points, spin-polarised, light settings) on 4 vCPUs (AMD EPYC), summing to 1.9 min.", "r²SCAN single point, 12 runs (spin-polarised): from 14 s (12 atoms, 500 k-points) to 90 s (24 atoms, 128 k-points, light settings) on 16 vCPUs (AMD EPYC), summing to 7.2 min.", "r²SCAN relaxation, 5 runs (spin-polarised): from 18 s (12 atoms, 256 k-points, 5 steps) to 3.3 min (48 atoms, 60 k-points, 7 steps) on 16 vCPUs (AMD EPYC), summing to 5.4 min.", "r²SCAN single point with band energies (12 atoms, 512 k-points, bands at 150 k-points, spin-polarised): 28 s on 16 vCPUs (Intel Xeon).", "Together these used 3.6 vCPU-hours."]}}